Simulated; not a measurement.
{"formula": "Sr6AlRu2O12", "space_group": "C2/m", "property": "relaxed structure and formation energy", "method": {"name": "r²SCAN", "program": "dft", "known_error": "On oxides and halides in our tests, it missed measured formation enthalpies by 0.07 eV per atom and volumes by 1% on average. Its competing phases and elements may have used any of our builds. Put on one zero, their energies agreed within 0.13 meV per atom in nine of ten, but about one magnetic run in fifty ended in another state."}, "notes": ["A learned potential took the relaxation's first steps, and DFT finished it. No distortion of lower symmetry was looked for, except any that an order of spins or orbitals brings, so the crystal may be unstable against one.", "The hull is built from a list of measured and predicted phases of these elements, in the same method. Most of those were relaxed by a learned potential and then loosely by DFT, which in a few left the potential's cell as it was.", "In our tests the cohesive energies of 22 transition metals missed by 0.4 eV per atom on average, and a compound carries its elements' errors in proportion.", "The states at the Fermi level are averaged over about 0.1 eV.", "A label such as Sr1 counts that element's sites, in the structure's order.", "The formation energy is relative to fcc Sr (ferromagnetic in r²SCAN, unlike the real metal; the moments lower that metal by about 8 meV per Sr atom), fcc Al, hcp Ru and O₂ molecules.", "Our list of phases has no other structure of this formula, so none was compared.", "Without a U, r²SCAN can turn an insulating oxide or halide with moments into a metal.", "The calculation leaves out spin–orbit coupling, which is strong on Ru, and can change or remove the moments, and with them the order and any gap.", "r²SCAN can give a metal moments that are too large, or that the real one lacks, and can choose the wrong order."], "caution": "Some of these results are doubtful; see the notes after them.", "structure": {"cell": {"a": 16.469, "b": 5.469, "c": 6.824, "beta": 113.68}, "sites": [["Sr", "4i", 0.1144, 0, 0.7065], ["Sr", "4i", 0.2106, 0, 0.2863], ["Sr", "4i", 0.4521, 0, 0.7139], ["Al", "2a", 0, 0, 0], ["Ru", "4i", 0.3353, 0, 0.0003], ["O", "4e", 0.25, 0.25, 0], ["O", "4i", 0.0519, 0, 0.3106], ["O", "4i", 0.2807, 0, 0.681], ["O", "4i", 0.3868, 0, 0.3183], ["O", "8j", 0.0816, 0.2475, -0.0004]], "relaxed_in": "r²SCAN", "before_relaxation": {"source": "a guess, made by putting other elements into another crystal's structure, and relaxing or resizing it with learned potentials", "space_group": "C2/m", "cell": {"a": 16.231, "b": 5.404, "c": 6.883, "beta": 113.05}, "sites": [["Sr", "4i", 0.1134, 0, 0.7023], ["Sr", "4i", 0.2113, 0, 0.2928], ["Sr", "4i", 0.4522, 0, 0.7122], ["Al", "2a", 0, 0, 0], ["Ru", "4i", 0.332, 0, 0.0002], ["O", "4e", 0.25, 0.25, 0], ["O", "4i", 0.0505, 0, 0.3076], ["O", "4i", 0.2795, 0, 0.6771], ["O", "4i", 0.3877, 0, 0.322], ["O", "8j", 0.083, 0.2485, 0.0006]]}}, "values": {"formation_energy_eV_per_atom": -2.622, "energy_above_hull_meV_per_atom": 1, "cohesive_energy_eV_per_atom": 5.53, "band_gap_eV": 0.0, "states_at_fermi_level_per_eV_per_atom": 0.28, "unenhanced_sommerfeld_coefficient_mJ_per_K2_per_mol_of_atoms": 0.67, "density_g_per_cm3": 5.59, "volume_Å3_per_atom": 13.4, "magnetic_order": "antiferromagnetic", "kind_of_order_is_decided_in_this_method": false, "net_moment_μB_per_formula_unit": 0.0, "dimensions_of_bonding": 3, "is_polar": false, "nearest_neighbours_Å": {"Al–O": 1.91, "Ru–O": 1.94, "Sr–O": 2.47}, "neighbours": {"Sr1, Sr2 and Sr3": "9 O at 2.47 to 2.82 Å", "Al": "6 O (4 at 1.91 and 2 at 1.94 Å) [AlO₆ octahedron]", "Ru": "6 O at 1.94 to 2.00 Å [RuO₆ octahedron]", "O1": "2 Ru at 1.96 Å (180° apart) and 4 Sr (2 at 2.67 and 2 at 2.70 Å)", "O2": "1 Al at 1.94 Å and 5 Sr at 2.47 to 2.74 Å", "O3 and O4": "1 Ru at 1.99 to 2.00 Å and 5 Sr at 2.47 to 2.82 Å", "O5": "1 Al at 1.91 Å, 1 Ru at 1.94 Å (Al–O–Ru 180°) and 4 Sr (1 at 2.61, 2 at 2.63 and 1 at 2.64 Å)"}, "shortest_distances_of_other_pairs_Å": {"Sr–Al": 3.23, "Sr–Ru": 3.25, "Sr–Sr": 3.58, "Al–Ru": 3.85, "Ru–Ru": 3.92}, "lowest_mixture_of_other_formulas": [{"formula": "Sr4AlRuO8", "space_group": "Cmmm", "share_of_atoms": 0.667, "formation_energy_eV_per_atom": -2.756, "structure_is_by_analogy": true}, {"formula": "Sr2RuO4", "space_group": "Cmce", "share_of_atoms": 0.333, "formation_energy_eV_per_atom": -2.356, "structure_is_by_analogy": true}], "energy_above_that_mixture_meV_per_atom": 1}, "notes_on_the_results": {"notes": ["Through its 9 O, Sr1 shares faces with 5 Sr, 1 Al and 3 Ru, edges with 4 Sr, and corners with 8 Sr and 1 Al. Through its 9 O, Sr2 shares faces with 5 Sr, 1 Al and 3 Ru, edges with 4 Sr, and corners with 8 Sr and 1 Ru. Through its 9 O, Sr3 shares faces with 5 Sr, 2 Al and 2 Ru, edges with 4 Sr, and corners with 8 Sr and 1 Ru. Through its 6 O, Al shares faces with 8 Sr, and corners with 2 Sr and 4 Ru. Through its 6 O, Ru shares faces with 8 Sr, and corners with 2 Sr, 2 Al and 2 Ru (Ru–O–Ru 180°).", "The relaxed crystal is itself among the listed phases, one built by analogy with a form of Sr₆ZnRu₂O₁₂.", "The magnetic order is undecided, since the lowest states are too close to rank with confidence."]}, "run_times": {"relaxation_and_ground_state": ["The learned potential PET-MAD, first guess at the structure, which DFT may not use (21 atoms): 13 s on 4 vCPUs (AMD EPYC).", "r²SCAN single point (21 atoms, 36 k-points, spin-polarised): 22 s on 4 vCPUs (AMD EPYC).", "r²SCAN single point, 28 runs: from 9 s (21 atoms, 100 k-points, light settings) to 2.6 min (84 atoms, 60 k-points, spin-polarised, light settings) on 16 vCPUs (AMD EPYC), summing to 17 min.", "r²SCAN relaxation, 3 runs (spin-polarised): from 34 s (21 atoms, 147 k-points, 6 steps) to 1.8 min (42 atoms, 168 k-points, 6 steps) on 16 vCPUs (AMD EPYC), summing to 3.4 min.", "r²SCAN relaxation, with its SCF unconverged (42 atoms, 36 k-points, spin-polarised): 2.2 min on 16 vCPUs (AMD EPYC).", "r²SCAN relaxation (42 atoms, 36 k-points, spin-polarised, 9 steps): 17 min on 32 vCPUs (AMD EPYC).", "r²SCAN single point with band energies (42 atoms, 168 k-points, bands at 146 k-points, spin-polarised): 2.1 min on 16 vCPUs (AMD EPYC).", "Together these used 16 vCPU-hours."]}}